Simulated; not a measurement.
{"formula": "Ti2Ag", "space_group": "I4/mmm", "property": "lattice thermal conductivity", "of": {"temperature_K": 300}, "method": {"name": "the phonons' Boltzmann equation with three-phonon, four-phonon and isotope scattering but none by electrons, and wave-like tunnelling between branches, on forces from r²SCAN", "program": "The DFT code, phono3py 4.13 and FourPhonon 1.3, with our own scripts for the force constants", "known_error": "In our test on six metals, against the lattice's part in published calculations that have the electrons' scattering, three came within 15% and three were about 2 to 4 times too high, and four carbides and nitrides that we checked for their high values were 4 to 9 times too high."}, "notes": ["The conductivity is a mean over directions, for the perfect lattice as it is at 0 K, whether or not that survives to this temperature.", "The force constants were fitted to the forces in 88 randomly displaced supercells, without the long-range forces of Born charges, which need a gap.", "In r²SCAN the crystal has no gap, or one of under 0.1 eV. Heat that electrons carry, which is most of a good metal's, is left out, and so is their scattering of phonons. In our test, InAs, InSb and black phosphorus, whose calculated gaps are under 0.1 eV, came within 13% of their measured conductivities. Cu, TiC and θ-TaN came within 15% of the lattice's part in published calculations that have that scattering, but W was 4 times as high. Al was about 2 to 3.5 times as high as published even without it.", "The strongest bonds set the cubic forces' share, which says little of a loosely held atom.", "The carriers' medians are weighted by the heat that each mode carries, and that of the free path needn't be the product of the other two. These medians follow whichever modes still carry the heat, so more scattering can raise them.", "The carriers' speed along a direction is only its part that way, and the figures that name no direction are of the mean.", "Branches are counted from the lowest at each wavevector.", "The phonons' mesh has 6,250 wavevectors, and a listed mode's share of the heat is that of all its equivalent wavevectors together. The modes nearest Γ also stand for the longer waves that the mesh misses, so their shares, and those of the lowest frequencies, depend on the mesh.", "Tunnelling between branches is in the conductivity, and is left out of the shares of the heat and of the medians. Tunnelling isn't calculated again for any figure in grains, with one isotope or without four-phonon scattering.", "The grains' walls are taken to scatter every phonon.", "The heat capacity and the diffusivity too are the vibrations' alone.", "The supercells' electrons are smeared by 0.2 eV, which weakens any anomaly that comes from the Fermi surface.", "Wavevectors q are in the reciprocal axes of the conventional cell."], "values": {"conductivity_W_per_m_K": 9.6, "conductivity_by_axis_W_per_m_K": {"a": 12, "b": 12, "c": 5.7}, "isotopically_pure_conductivity_W_per_m_K": 9.8, "conductivity_in_100_nm_grains_W_per_m_K": 7.2, "lattice_thermal_diffusivity_mm2_per_s": 4.3, "isochoric_heat_capacity_MJ_per_m3_K": 2.26, "heat_carriers": {"median_free_path_nm": 13, "median_speed_km_per_s": 2.8, "median_lifetime_ps": 6.0, "percent_of_heat_capacity_that_carries_half_the_heat": 5.0}, "heat_carriers_along_the_best_direction": {"median_speed_km_per_s": 2.1, "median_lifetime_ps": 5.0, "percent_of_heat_capacity_that_carries_half_the_heat": 4.4}, "heat_carriers_along_the_worst_direction": {"median_speed_km_per_s": 2.4, "median_lifetime_ps": 11, "percent_of_heat_capacity_that_carries_half_the_heat": 0.48}, "frequency_below_which_heat_is_carried_cm-1": {"50%": 79, "90%": 211}, "percent_of_heat_by_frequency_cm-1": {"0 to 25": 8, "25 to 50": 20, "50 to 75": 19, "75 to 100": 12, "100 to 125": 7, "125 to 150": 5, "150 to 175": 7, "175 to 200": 9, "200 to 225": 6, "225 to 250": 4, "over 250": 3}, "percent_of_heat_by_branch": {"1": 20, "2": 20, "3": 26, "4": 9, "5": 10, "6": 8, "7 to 9": 7}, "modes_that_carry_the_most_heat": [{"branch": 3, "at": "q = (1/25, 0, 0)", "equivalent_wavevectors": 4, "frequency_cm-1": 25, "speed_km_per_s": 5.4, "lifetime_ps": 130, "percent_of_heat": 3.4}, {"branch": 3, "at": "q = (0, 0, 1/5)", "equivalent_wavevectors": 2, "frequency_cm-1": 26, "speed_km_per_s": 4.6, "lifetime_ps": 200, "percent_of_heat": 2.7}, {"branch": 3, "at": "q = (1/25, 1/25, 0)", "equivalent_wavevectors": 4, "frequency_cm-1": 30, "speed_km_per_s": 4.6, "lifetime_ps": 110, "percent_of_heat": 1.9}, {"branch": 3, "at": "q = (1/25, 1/25, 1/5)", "equivalent_wavevectors": 8, "frequency_cm-1": 46, "speed_km_per_s": 5.2, "lifetime_ps": 25, "percent_of_heat": 1.1}, {"branch": 3, "at": "q = (2/25, 1/25, 0)", "equivalent_wavevectors": 8, "frequency_cm-1": 50, "speed_km_per_s": 4.7, "lifetime_ps": 33, "percent_of_heat": 1.0}, {"branch": 3, "at": "q = (1/25, 0, 1/5)", "equivalent_wavevectors": 8, "frequency_cm-1": 41, "speed_km_per_s": 5.5, "lifetime_ps": 18, "percent_of_heat": 1.0}, {"branch": 3, "at": "q = (2/25, 1/25, 1/5)", "equivalent_wavevectors": 16, "frequency_cm-1": 62, "speed_km_per_s": 4.8, "lifetime_ps": 16, "percent_of_heat": 1.0}, {"branch": 1, "at": "q = (2/25, 1/25, 1/5)", "equivalent_wavevectors": 16, "frequency_cm-1": 26, "speed_km_per_s": 3.2, "lifetime_ps": 34, "percent_of_heat": 1.0}], "heat_capacity_weighted_anharmonic_linewidth_percent_of_frequency": 1.3, "cubic_forces_at_classical_thermal_displacements_percent_of_harmonic": 14, "four_phonon_percent_of_heat_carrying_phonons_scattering": 9, "tunnelling_percent_of_conductivity": 1}, "structure": {"cell": {"a": 2.936, "c": 11.888}, "sites": [["Ti", "4e", 0, 0, 0.3284], ["Ag", "2a", 0, 0, 0]], "relaxed_in": "r²SCAN", "starting_structure": "a calculated one from the Materials Project"}, "ground_state": {"method": "r²SCAN", "program": "dft", "energy_above_hull_meV_per_atom": 0, "magnetic_order": "none"}, "notes_on_the_results": {"notes": ["The conductivity would be 15% higher without four-phonon scattering, and 4% lower in the relaxation-time approximation.", "Our own correction for the longest sound waves, which phono3py's mesh samples poorly, gives 6% of the conductivity.", "A separate calculation of its harmonic spectrum, by frozen waves, found no imaginary mode at its own wavevectors."]}, "run_times": {"this_property": ["Drawing of randomly displaced supercells: 1 s on 4 vCPUs (Intel Xeon).", "r²SCAN single point, 88 runs: from 12 s (24 atoms, 40 k-points) to 2.5 min (30 atoms, 108 k-points) on 16 vCPUs, summing to 54 min.", "r²SCAN single point, 4 runs (18 atoms, 54 k-points): 52 to 76 s each on 4 vCPUs (Intel Xeon), summing to 4.5 min.", "phono3py and FourPhonon, phonon Boltzmann transport with three-phonon scattering and randomly sampled four-phonon processes, after a fit of force constants to given forces (3 atoms, 6,250 three-phonon q-points): 5.8 min on 16 vCPUs (AMD EPYC).", "Together these used 16 vCPU-hours."]}}